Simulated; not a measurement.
{"formula": "YMgHg2", "space_group": "Fm-3m", "property": "plasma frequency and Fermi velocity", "method": {"name": "r²SCAN", "program": "The DFT code and BoltzTraP2 26.3.1", "known_error": "In our tests on 28 metals, its plasma frequencies missed the measured ones by 13% in the median and were mostly too high, most of all in the magnets Fe and FeSn, at 1.7 and 2.6 times the measured."}, "notes": ["BoltzTraP2 interpolated the bands from 511 irreducible k-points. The sums over the Fermi surface are at 300 K, without spin–orbit coupling. The plasma frequency is Drude's, unscreened. All electrons are taken to have one mean free path λ, which isn't calculated. Correlations that make electrons heavier are left out."], "values": {"plasma_frequency_eV": 5.88, "rms_fermi_velocity_1e5_m_per_s": 10.2, "resistivity_times_mean_free_path_1e-16_ohm_m2": 14.6}, "structure": {"cell": {"a": 7.13}, "sites": [["Y", "4a", 0, 0, 0], ["Mg", "4b", 0.5, 0.5, 0.5], ["Hg", "8c", 0.25, 0.25, 0.25]], "relaxed_in": "r²SCAN", "starting_structure": "a calculated one from the Materials Project"}, "ground_state": {"method": "r²SCAN", "program": "dft", "energy_above_hull_meV_per_atom": 0, "magnetic_order": "none"}, "notes_on_the_results": {"notes": ["On their own k-mesh, these sums have 0.29 states per eV and atom at the Fermi level."]}, "run_times": {"this_property": ["r²SCAN single point with band energies, 7 runs (4 atoms, 8×8×8 k-mesh): from 4 s (bands at 84 k-points) to 21 s (bands at 320 k-points) on 4 vCPUs, summing to 80 s.", "BoltzTraP2, band interpolation and Boltzmann transport, 4 runs (4 atoms, 2 bands): from 5 s (35 irreducible k-points) to 12 s (511 irreducible k-points) on 4 vCPUs (AMD EPYC), summing to 27 s.", "Together these used 7.1 vCPU-minutes."]}}